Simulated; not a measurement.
{"formula": "PbMn4S8", "space_group": "R-3m", "property": "band gap", "method": {"name": "HSE06, without phonons or spin–orbit coupling", "program": "dft", "known_error": "In our tests HSE06 and r²SCAN disagreed on which magnets are half-metals, as on Co₂MnSi and Co₂FeSi, and we have no test of one spin's gap against measurement."}, "notes": ["HSE06 exaggerates a metal's splitting of the spins, and can make a half-metal of one that really has no such gap, or no moments.", "The calculation keeps the crystal's symmetry, so it could miss a gap that needs orbitals or charges to order, or atoms to pair.", "The remaining notes are on the crystal's structure and ground state.", "Without a U, r²SCAN can turn an insulating sulfide or selenide with moments into a metal, as r²SCAN did GaV₄S₈ in our tests, though most such metals had no gap in HSE06 either.", "r²SCAN can give a metal moments that are too large, or that the real one lacks, and can choose the wrong order."], "caution": "The crystal's structure or ground state is in some doubt; see the notes after the results.", "structure": {"cell": {"a": 6.937, "c": 20.753}, "sites": [["Pb", "3a", 0, 0, 0], ["Mn", "3b", 0, 0, 0.5], ["Mn", "9d", 0.5, 0, 0.5], ["S", "6c", 0, 0, 0.2281], ["S", "18h", 0.1655, 0.8345, 0.1024]], "relaxed_in": "r²SCAN", "starting_structure": "a calculated one from the Alexandria database"}, "values": {"band_gap_eV": 0.0, "gap_of_one_spin_eV": 2.24}, "ground_state": {"method": "r²SCAN", "program": "dft", "energy_above_hull_meV_per_atom": 41, "band_gap_eV": 0.0, "band_gap_with_spin_orbit_eV": 0.0, "magnetic_order": "ferromagnetic"}, "notes_on_the_results": {"notes": ["It is a half-metal in HSE06: the minority spin has a gap of 2.24 eV, with the Fermi level about 0.8 eV above the gap's lower edge.", "In r²SCAN it is a half-metal too.", "The remaining notes are on the crystal's structure and ground state.", "The Mn ions lie on a symmetry axis and, by a rough count from the net moment, may have their d level partly filled, and no run started from a Jahn–Teller distortion that alternates from ion to ion. So r²SCAN could have missed a gap that needs such a distortion, or an order of the orbitals or charges."]}, "run_times": {"this_property": ["HSE06 single point with band energies (13 atoms, 4×4×4 k-mesh, bands at 8 k-points, spin-polarised): 94 s on 16 vCPUs (Intel Xeon).", "HSE06 single point with band energies (13 atoms, 4×4×4 k-mesh, bands at 8 k-points, spin-polarised): 52 s on 32 vCPUs (Intel Xeon).", "PBEsol+U single point, 6 runs (13 atoms, 16 k-points, spin-polarised): 8 to 19 s each on 4 vCPUs (Intel Xeon), summing to 77 s.", "PBEsol+U search for the lowest filling of the orbitals (13 atoms, 16 k-points, spin-polarised, light settings): 2.0 min on 4 vCPUs (Intel Xeon).", "Together these used 66 vCPU-minutes."]}}